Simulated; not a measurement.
{"formula": "BaAsO3", "space_group": "P1", "property": "large polarons", "method": {"name": "r²SCAN, by Fröhlich's model and Feynman's solution of it, from the band masses, the Born charges and the vibrations at Γ", "program": "dft", "known_error": "In our tests on six simple semiconductors and halides, the electrons' coupling lay within 20% of the value that follows from measurements in five (listed by Devreese, arXiv:cond-mat/0004497) and was half of it in CuCl (whose measured phonon we took from memory), and holes, edges of d or f bands and compounds of Pb, Bi or Po weren't tested."}, "notes": ["Spin–orbit coupling is left out. Where an edge is made of the levels of As, other than s levels, it can change that carrier's mass severalfold, and the other values change with the mass.", "Masses are in electron masses, at the polar phonons' energy from each band edge, and α is the Fröhlich coupling. The model leaves out short-range forces, which can trap a carrier whatever its α.", "Here k is in the reciprocal vectors of the cell that is given.", "The remaining notes are on the crystal's structure and ground state.", "The gap in r²SCAN is typically 20 to 30% too narrow, by our tests."], "caution": "The crystal's structure or ground state is in some doubt; see the notes after the results.", "values": {"electron_frohlich_coupling": 5.22, "electron_polaron_binding_meV": 219, "electron_polaron_mass_m_e": null, "hole_frohlich_coupling": 10.8, "hole_polaron_binding_meV": null, "hole_polaron_mass_m_e": null, "mean_longitudinal_polar_phonon_meV": 38}, "structure": {"cell": {"a": 5, "b": 5.598, "c": 7.344, "alpha": 107.99, "beta": 108.16, "gamma": 89.46}, "sites": [["Ba", "1a", 0, 0, 0], ["Ba", "1a", 0.2046, 0.6677, 0.465], ["As", "1a", 0.5173, 0.4903, -0.0176], ["As", "1a", 0.6367, 0.1814, 0.5643], ["O", "1a", 0.2998, 0.0994, 0.3915], ["O", "1a", 0.3439, 0.6889, 0.8653], ["O", "1a", 0.3907, 0.4021, 0.1387], ["O", "1a", 0.5147, 0.2047, 0.7962], ["O", "1a", 0.7669, 0.8968, 0.5734], ["O", "1a", 0.8583, 0.6039, 0.0954]], "relaxed_in": "r²SCAN", "starting_structure": "a calculated one from the Open Quantum Materials Database"}, "ground_state": {"method": "r²SCAN", "program": "dft", "energy_above_hull_meV_per_atom": 81, "magnetic_order": "none"}, "notes_on_the_results": {"notes": ["ε∞ is 3.08 and ε₀ is 9.69, and 1/ε∞ − 1/ε₀, as a mean over directions, is 0.221. The longitudinal polar modes that screen most lie between 17 and 106 meV. One mean stands for them only roughly.", "Electrons, at the zone-boundary point k = (0, 0, 0.5): the conductivity mass is 1.3, and α uses ⟨√m⟩² = 1.4. Summed over the polar modes, α is 5.22, and with a mean phonon of 39 meV the length √(ħ/2mω) is 8.3 Å. The polaron is bound by 219 meV, and its mass is 6.7. With the band's anisotropy, the coupling adds to the polaron's mass, to first order, as α = 5.98 would in a round band. By direction and band, the masses run from about 0.70 to 2.7 or more, so one mass stands for them only roughly. The polaron's mass counts as no value, since at so strong a coupling it rises steeply with any error in α, and the carrier may trap itself.", "Holes, at a point near k = (0.23, 0.45, −0.04): the conductivity mass is 3.9, and α uses ⟨√m⟩² = 6.1. Summed over the polar modes, α is 10.83, and with a mean phonon of 39 meV the length √(ħ/2mω) is 4.0 Å. The polaron is bound by 598 meV, and its mass is 1500. With the band's anisotropy, the coupling adds to the polaron's mass, to first order, as α = 16.97 would in a round band. By direction and band, the masses run from about 1.4 to 41 or more, so one mass stands for them only roughly. The polaron's binding and mass count as no value, since so strongly coupled a carrier may well trap itself and hop, which a large polaron's model doesn't describe. Many carriers would lie further from the edge than the band was followed, so the conductivity mass and the polaron's mass are rough.", "Each band within 0.12 eV of an edge is calculated out to 0.4 Å⁻¹ from it, and interpolated smoothly between the calculated directions. The conductivity mass is from the carriers' mean squared speed in those bands, by Boltzmann's weights. Their kT is set to two fifths of the phonons' energy, so that a parabolic band's current would be carried at that energy.", "For the coupling and the range of masses, a band is taken as a parabola in each direction, which understates α and the polaron's mass where it flattens further out. Where it doesn't reach the phonons' energy, the parabola is fitted where it comes nearest to that, and is rough. In the coupling, a split-off band counts by its Boltzmann factor at 300 K, or is left out if it's over 0.04 eV away and flat in some direction. A polaron's mass is the conductivity mass times the factor that Feynman's whole solution gives for the ellipsoid that best fits its band.", "The remaining notes are on the crystal's structure and ground state.", "The crystal's relaxation moved far from the starting structure."]}, "run_times": {"this_property": ["r²SCAN DFPT Γ-point phonons, permittivity and Born charges with their ground state (10 atoms, 48 k-points, further k-points of its own for the field's response): 31 s on 16 vCPUs (Intel Xeon).", "r²SCAN single point with band energies, 2 runs (10 atoms, 48 k-points): 13 s (bands at 189 k-points) and 29 s (bands at 393 k-points) on 16 vCPUs (Intel Xeon).", "r²SCAN single point with band energies, 4 runs (10 atoms, 48 k-points): from 10 s (bands at 1 k-point) to 39 s (bands at 15 k-points) on 4 vCPUs (Intel Xeon), summing to 73 s.", "Together these used 24 vCPU-minutes."]}}